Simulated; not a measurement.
{"formula": "Ru2O3F3", "space_group": "R-3", "property": "electronic permittivity and Born charges", "method": {"name": "HSE06 perturbation theory, with the ions held, on the structure from r²SCAN, in its magnetic order and averaged over that order's domains", "program": "dft", "known_error": "In our tests of HSE06 on 15 magnetic insulators, beside four in which it gave no value or didn't finish, the electronic permittivity was typically 6% from the measured one, and no crystal's mean error was much over 10%, except in two compounds of Eu, whose values were 20 and 51% too high, but no tested crystal had a moment on a 4d or 5d metal."}, "notes": ["The structure's stability wasn't tested in HSE06.", "The remaining notes are on the crystal's structure and ground state.", "r²SCAN can choose the wrong magnetic order, or give one to a crystal that really has none."], "caution": "Some of these results are doubtful; see the notes after them.", "structure": {"cell": {"a": 10.445, "c": 12.703}, "sites": [["Ru", "6c", 0, 0, 0.2338], ["Ru", "18f", 0.0004, 0.4964, 0.2371], ["O", "18f", 0.025, 0.8609, 0.165], ["O", "18f", 0.0351, 0.7717, 0.4637], ["F", "18f", 0.0257, 0.8622, 0.6632], ["F", "18f", 0.0387, 0.7765, 0.9627]], "relaxed_in": "r²SCAN", "starting_structure": "a calculated one from the Alexandria database"}, "values": {"electronic_permittivity": null, "refractive_index": null, "principal_refractive_indices": null, "birefringence": null, "reflectance_below_the_gap": null, "electronic_polarisability_Å3_per_formula_unit": null, "electronic_permittivity_tensor": null, "born_charges_e": null}, "ground_state": {"method": "r²SCAN", "program": "dft", "energy_above_hull_meV_per_atom": 23, "magnetic_order": "antiferromagnetic"}, "notes_on_the_results": {"notes": ["Those differ slightly, which adds to the error of any difference between the runs, and can by itself fail a check.", "The numbers that follow are only as calculated, and are too unsure to count as results. The response to a field didn't converge with the k-points of our usual mesh, and a run on a finer one gave no result.", "Electronic permittivity ε∞, with the ions held: 18.62 in the plane of a and b and 5.01 along c, with a mean of 14.08. Well below the gap and above the vibrations, the mean gives a refractive index of 3.753, and the birefringence is 2.076, with the lower index for a field along c.", "Born charges in e, as means over directions: Ru1 +8.11 (principal values +4.72, +9.81 and +9.81), Ru2 +3.93 (principal values +1.13, +3.51 and +7.15), O1 −3.47 (principal values −10.00, −0.32 and −0.09), O2 +0.28 (principal values −1.46, +0.11 and +2.21), F1 −1.49 (principal values −3.29, −0.72 and −0.47), F2 −1.95 (principal values −4.89, −0.70 and −0.27).", "Where the gap without exact exchange is narrow or closed, as it is here, HSE06's electronic permittivity can be far off.", "The remaining notes are on the crystal's structure and ground state.", "In its magnetic order, a distortion strains the crystal by up to 0.4% and shifts atoms by up to 0.09 Å, which is averaged out in the structure that is given.", "Without a U, the gap in r²SCAN of a compound with moments on an open d shell can be several times too narrow.", "The ground state leaves out spin–orbit coupling, which is strong on Ru, and can change or remove the moments, and with them the order and any gap."]}, "run_times": {"this_property": ["HSE06 single point (32 atoms, 3×3×3 k-mesh, spin-polarised): 8.0 min on 16 vCPUs (Intel Xeon).", "HSE06 DFPT permittivity and Born charges with their ground state (32 atoms, 3×3×3 k-mesh, spin-polarised): 5.3 h on 32 vCPUs (Intel Xeon).", "PBEsol+U single point, 6 runs (32 atoms, spin-polarised): from 34 s (3×3×3 k-mesh) to 97 s (96 k-points) on 16 vCPUs (Intel Xeon), summing to 5.7 min.", "PBEsol+U search for the lowest filling of the orbitals (32 atoms, 8 k-points, spin-polarised, light settings): 12 min on 4 vCPUs (Intel Xeon).", "PBEsol+U single point (32 atoms, 3×3×3 k-mesh, spin-polarised): 27 s on 16 vCPUs (AMD EPYC).", "PBEsol+U single point with band energies, 2 runs (32 atoms, 96 k-points, spin-polarised): 2.4 min (bands at 44 k-points) and 4.1 min (bands at 149 k-points) on 16 vCPUs (Intel Xeon).", "HSE06 DFPT permittivity and Born charges with their ground state, unfinished (32 atoms, 90 k-points, spin-polarised): 20 h on 32 vCPUs (Intel Xeon).", "Together these used 816 vCPU-hours."]}}